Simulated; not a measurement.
{"formula": "BaCuHgF6", "space_group": "C2", "property": "band gap", "method": {"name": "HSE06, without phonons or spin–orbit coupling, but for the values that name the coupling", "program": "dft", "known_error": "In our tests on 44 magnetic insulators of 3d metals, HSE06 missed the measured gap, mostly an edge of absorption, by 0.7 eV on average, and was usually too wide."}, "notes": ["The least direct gap is taken within one spin.", "Excitations within a partly filled d shell can absorb light far below this gap.", "That is with the moments along c, and is only an estimate, since a magnet's band edges may be other states in the two methods.", "Coordinates of k are in the reciprocal axes of the conventional cell.", "The remaining notes are on the crystal's structure and ground state.", "r²SCAN can choose the wrong magnetic order, or give one to a crystal that really has none."], "caution": "The crystal's structure or ground state is in some doubt; see the notes after the results.", "structure": {"cell": {"a": 5.995, "b": 8.593, "c": 5.947, "beta": 98.36}, "sites": [["Ba", "2a", 0, 0, 0], ["Cu", "2b", 0, 0.2891, 0.5], ["Hg", "2b", 0, 0.6771, 0.5], ["F", "4c", 0.17, 0.4429, 0.6707], ["F", "4c", 0.1704, 0.1365, 0.6768], ["F", "4c", 0.2174, 0.7617, 0.7982]], "relaxed_in": "r²SCAN", "starting_structure": "a calculated one from the Alexandria database"}, "values": {"band_gap_eV": 4.77, "gap_type": "indirect", "valence_top_at": "zone-boundary point k = (0, 1, 0)", "conduction_bottom_at": "Γ", "least_direct_gap_eV": 4.8, "least_direct_gap_at": "Γ", "band_gap_with_spin_orbit_eV": 4.76, "sizes_of_the_largest_moments_within_atomic_spheres_μB": {"Cu": 0.81}}, "ground_state": {"method": "r²SCAN", "program": "dft", "energy_above_hull_meV_per_atom": 59, "band_gap_eV": 2.39, "band_gap_with_spin_orbit_eV": 2.38, "magnetic_order": "ferromagnetic", "kind_of_order_is_decided_in_this_method": false}, "notes_on_the_results": {"notes": ["Both edges belong to the majority spin.", "The gap with spin–orbit coupling is HSE06's, less the 0.01 eV that the coupling takes from the gap in r²SCAN on this structure.", "The remaining notes are on the crystal's structure and ground state.", "The magnetic order is undecided, since the lowest states are too close to rank with confidence.", "The gap depends on the order: in r²SCAN and on the same k-points, another state, with opposed spins and no net moment, has a gap that is 0.05 eV wider."]}, "run_times": {"this_property": ["HSE06 single point with band energies (9 atoms, 63 k-points, bands at 6 k-points, spin-polarised): 72 s on 16 vCPUs (Intel Xeon)."]}}